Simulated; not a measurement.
{"formula": "KMgMnCl5", "space_group": "C2/c", "property": "altermagnetism and spin splitting", "method": {"name": "r²SCAN+U+rVV10 (U = 1.7 eV on Mn)", "program": "dft", "known_error": "Its classing of a given order agreed with a second analysis for all 137 antiferromagnets in our tests, so it is as sure as the calculated order and structure."}, "notes": ["In the calculated order, spins are opposed in all of the Mn–Mn pairs at 5.21 Å and in none at 6.23 Å. The real crystal's pattern can be another.", "The remaining notes are on the crystal's structure and ground state.", "In our tests on five chlorides and bromides, the gap in r²SCAN with a U was up to 1.5 eV too narrow.", "r²SCAN+U+rVV10 can choose the wrong magnetic order, or give one to a crystal that really has none."], "structure": {"cell": {"a": 8.431, "b": 11.52, "c": 9.111, "beta": 110.84}, "sites": [["K", "4e", 0, 0.3413, 0.25], ["Mg", "4a", 0, 0, 0], ["Mn", "4e", 0, 0.6846, 0.25], ["Cl", "4e", 0, 0.0717, 0.25], ["Cl", "8f", 0.1159, 0.198, 0.6017], ["Cl", "8f", 0.1914, 0.4345, 0.9473]], "relaxed_in": "r²SCAN+U+rVV10 (U = 1.7 eV on Mn)", "starting_structure": "a calculated one from the Alexandria database"}, "values": {"is_altermagnet": false, "largest_spin_moment_within_a_sphere_μB": 4.33}, "ground_state": {"method": "r²SCAN+U+rVV10", "program": "dft", "energy_above_hull_meV_per_atom": 52, "magnetic_order": "antiferromagnetic"}, "notes_on_the_results": {"notes": ["It isn't an altermagnet, since a translation takes one spin's atoms to the other's, which makes the two spins' bands the same at every k-point. None of the orders that were searched is one."]}}